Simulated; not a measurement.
{"material": "amorphous SiO₂/largely crystalline HfO₂ with an oxide layer of 50% Pm and 50% Zr, at 3.6×10¹⁴ cations/cm²", "family": "thinner and thicker dipole layers between amorphous silica and largely crystalline hafnia", "design": {"dopant": "Pm", "codopant": "Zr", "share": 50, "cations": 4}, "added_cations_1e14_per_cm2": {"Pm": 1.81, "Zr": 1.81}, "method": "Learned potentials made this structure. NEP89 quenched the two films, and PET-MAD relaxed them, and then, with every mass set to 25 u, melted the middle of the stack at 5000 K, held it at 3200 K for 4.5 ps, cooled it to 1400 K in 9 ps and then to 100 K, and relaxed it. r²SCAN in our DFT code at 500 eV (PAW, Γ point, dipole correction) then relaxed it for up to 12 steps, towards 0.12 eV/Å. Atoms tagged 0 stayed where the potentials put them, and those tagged 2 moved as one body. The undoped stacks' and crystalline oxides' values were calculated beforehand in our DFT code, with the same PAW files. A threshold shift is the vacuum step of a blank, which is the same stack with a layer of HfO₂, less this stack's. The learned potential is poor for open 4f shells, so it melted La in place of Pm, and only the DFT relaxation tells the two apart. There Pm is trivalent, with its 4f electrons held in the core, so their levels are left out of the gap. The blank's layer has as many cations as this one. What HSE06 adds to the blank is taken from a blank with eight. No cell was tested for whether bonds still join the silica to the hafnia.", "check_against_measurements": "At this dose the method failed its check. With La, Al and Y, mean shifts from the blank were 0.165 V off, where predicting no shift gives 0.166, though the three came out in the measured order. From the stack with no layer, which wasn't the check's zero, they were 0.05 V off. The measured values were interpolated or scaled from other doses, and the other elements and quantities are unchecked at this one. No measured shift was compared for Pm. No measured shift was compared for Zr.", "limits": "There is no silicon channel, gate metal or fixed charge, and the layer was put at the interface by hand. The potentials have no explicit long-range electrostatics. PET-MAD's energies favour large dipoles more than r²SCAN's do, so it probably exaggerates differences between layers. The slab's free faces can set its gap. The melt's height is fixed by an assumed volume for each oxide, which the added thickness mostly repeats.", "note": "This is one small glass. Its step scatters from glass to glass by 0.6 to 1.2 V, depending on the layer, so only the mean of many is a prediction. A state's shares are as our DFT code divides it among the atoms, and another division would give other shares.", "caution": "Some of these results are doubtful; see the notes after them.", "zero_of_the_shifts": "The blank only adds HfO₂ to HfO₂, which should shift nothing, yet its vacuum step lies 0.21 ± 0.05 V from that of the stack with no layer, for an unknown cause. So the zero of these shifts is unsure by about that much, and those from the blank were mostly more negative than the measured ones.", "threshold_shift_of_all_cells_V": {"mean": -0.258, "standard_error": 0.069, "cells": 127, "mean_from_the_stack_with_no_layer": -0.045}, "r2SCAN": {"vacuum_step_hafnia_less_silica_eV": -0.587, "slab_gap_eV": 4.169, "highest_filled_state_shares": {"Si": 0.0, "O": 0.95, "Hf": 0.04, "Pm": 0.0, "Zr": 0.0}, "lowest_empty_state_shares": {"Si": 0.39, "O": 0.58, "Hf": 0.0, "Pm": 0.03, "Zr": 0.0}, "threshold_shift_V": -0.015, "largest_force_left_eV_per_angstrom": 0.084, "dopants": {"Pm": {"effective_coordination_number": 5.04, "oxygen_bond_angstrom": 2.338, "share_of_its_oxygens_on_Si": 0.6, "share_of_its_oxygens_on_Hf": 0.4}, "Zr": {"effective_coordination_number": 5.9, "oxygen_bond_angstrom": 2.115, "share_of_its_oxygens_on_Si": 0.09, "share_of_its_oxygens_on_Hf": 0.82}}, "Si_O_Si_bridges": 42, "oxygens_on_one_Si": 11, "O_O_bonds": 0}, "structure_from_the_learned_potentials": {"cell_angstrom": [10.5, 10.5, 28.0], "elements": "Si Si O O O O O Si O O Si O O O Si O O O Si O O Si Si O O O O Si O O O O Si O Si O Si O Si O O O O O Si O Si Si Si O O Si Si O O O O O O Si O O O O O Si O Si Si O Si O O O O Hf O Hf Hf Hf O O O O O O Hf Hf Hf O O O Hf Hf Hf O O O O O Hf O O O O Hf Hf O O Hf O Hf O O O Hf Hf O O O Hf Hf O O Hf O Hf Hf O Hf O Hf O O O O O O O O O O O O O O Pm Pm O O Zr O O O Zr", "tags": "00011101010000001100100100011011000111101101111110000000010110110001011022212212211211211212211211212222111122221212121212111122212211111111222211111111111", "positions_angstrom": [[7.484, 8.54, 6.218], [7.099, 0.85, 6.207], [1.597, 6.34, 5.876], [4.637, 8.976, 13.804], [5.891, 4.307, 12.669], [5.756, 0.378, 12.043], [4.735, 9.194, 8.885], [1.437, 9.563, 11.2], [6.748, 2.186, 5.341], [0.825, 0.492, 10.757], [2.865, 2.581, 6.343], [6.34, 3.605, 7.451], [8.898, 7.745, 6.265], [1.711, 3.65, 5.907], [1.023, 4.974, 6.518], [5.766, 0.5, 7.107], [3.713, 0.957, 16.547], [8.222, 4.595, 11.829], [5.43, 6.338, 5.982], [4.28, 2.982, 5.703], [6.804, 2.545, 10.95], [6.027, 9.98, 8.357], [9.657, 0.68, 8.037], [10.031, 2.73, 11.337], [5.428, 6.012, 7.597], [2.886, 7.628, 7.833], [1.308, 4.886, 8.12], [3.405, 1.912, 15.227], [1.892, 6.296, 10.191], [9.919, 5.189, 6.326], [6.569, 0.304, 9.623], [0.084, 4.742, 12.886], [6.574, 5.019, 8.234], [10.076, 2.051, 8.832], [5.82, 3.424, 5.91], [1.865, 2.738, 10.186], [5.829, 1.288, 10.726], [3.572, 0.797, 13.992], [3.272, 5.584, 10.796], [6.456, 7.503, 5.552], [4.389, 1.807, 10.128], [10.105, 5.116, 10.193], [7.07, 8.876, 7.766], [0.107, 8.582, 11.036], [6.771, 4.13, 11.318], [6.509, 4.867, 9.855], [9.767, 4.326, 11.585], [3.167, 9.691, 13.891], [9.304, 8.778, 10.135], [3.097, 2.569, 7.943], [2.08, 8.963, 5.747], [1.762, 10.338, 6.577], [2.645, 7.499, 6.228], [8.332, 1.097, 7.227], [2.472, 10.2, 8.021], [7.482, 9.965, 5.407], [10.321, 6.966, 8.277], [2.567, 8.964, 10.23], [4.007, 6.961, 5.539], [0.681, 5.846, 9.254], [2.146, 9.546, 12.618], [2.395, 1.121, 5.823], [9.429, 9.931, 9.058], [3.775, 4.401, 9.76], [0.201, 0.15, 6.907], [9.241, 6.435, 7.155], [7.943, 5.784, 7.847], [0.452, 1.994, 10.255], [3.154, 8.936, 8.755], [7.97, 8.14, 10.525], [3.324, 2.88, 9.503], [5.884, 4.93, 5.254], [5.515, 4.237, 20.729], [5.518, 7.738, 20.723], [8.043, 0.744, 20.923], [0.412, 7.716, 18.632], [8.04, 7.742, 20.92], [4.259, 0.737, 22.306], [5.082, 0.948, 18.596], [9.508, 4.24, 22.318], [2.789, 7.734, 20.914], [6.56, 7.231, 13.326], [6.708, 5.907, 19.088], [0.268, 0.75, 20.725], [2.905, 4.817, 12.174], [9.065, 3.883, 17.6], [4.26, 4.235, 22.312], [6.092, 4.356, 14.692], [2.657, 9.64, 17.086], [5.549, 2.489, 22.686], [2.164, 2.852, 14.844], [0.264, 4.238, 20.735], [9.509, 7.741, 22.307], [1.824, 4.527, 13.753], [0.504, 4.374, 18.379], [3.109, 2.483, 22.741], [1.404, 5.987, 19.224], [9.509, 9.125, 18.168], [0.3, 9.492, 22.669], [4.066, 2.628, 18.713], [1.677, 9.488, 21.202], [0.267, 7.736, 20.725], [2.793, 0.741, 20.916], [3.11, 9.485, 22.727], [9.722, 6.266, 17.903], [0.161, 0.638, 18.525], [7.767, 9.688, 17.334], [7.408, 5.835, 15.414], [8.359, 5.996, 22.74], [9.512, 0.742, 22.31], [5.52, 0.748, 20.727], [1.673, 2.488, 21.215], [1.818, 7.73, 17.227], [5.548, 9.489, 22.674], [4.215, 6.008, 18.305], [6.925, 5.99, 21.212], [5.15, 4.261, 18.719], [8.04, 4.241, 20.932], [2.064, 6.13, 14.732], [3.11, 5.99, 22.738], [5.3, 7.82, 18.507], [6.927, 9.492, 21.21], [0.962, 2.484, 18.982], [6.374, 0.811, 17.015], [7.648, 2.517, 17.137], [8.9, 0.984, 17.546], [4.258, 7.735, 22.302], [1.672, 5.985, 21.214], [8.362, 9.491, 22.738], [3.014, 6.252, 16.456], [0.299, 5.992, 22.686], [6.925, 2.492, 21.217], [1.163, 0.419, 16.936], [4.405, 8.037, 16.636], [4.144, 9.627, 18.608], [2.377, 9.234, 15.164], [6.671, 9.519, 19.029], [6.948, 7.671, 17.237], [7.185, 9.392, 15.369], [1.452, 9.539, 19.094], [8.361, 2.49, 22.746], [5.548, 5.989, 22.678], [0.301, 2.487, 22.689], [2.789, 4.237, 20.929], [4.351, 6.731, 10.922], [7.396, 2.708, 15.122], [5.767, 8.277, 11.608], [6.114, 0.745, 14.372], [6.326, 4.171, 17.07], [6.671, 2.482, 19.048], [6.021, 7.585, 15.122], [1.893, 4.675, 17.054], [4.772, 2.788, 15.005], [4.747, 5.759, 15.294], [7.877, 5.727, 17.375]]}, "structure_after_r2SCAN": {"cell_angstrom": [10.5, 10.5, 28.0], "elements": "Si Si O O O O O Si O O Si O O O Si O O O Si O O Si Si O O O O Si O O O O Si O Si O Si O Si O O O O O Si O Si Si Si O O Si Si O O O O O O Si O O O O O Si O Si Si O Si O O O O Hf O Hf Hf Hf O O O O O O Hf Hf Hf O O O Hf Hf Hf O O O O O Hf O O O O Hf Hf O O Hf O Hf O O O Hf Hf O O O Hf Hf O O Hf O Hf Hf O Hf O Hf O O O O O O O O O O O O O O Pm Pm O O Zr O O O Zr", "tags": "00011101010000001100100100011011000111101101111110000000010110110001011022212212211211211212211211212222111122221212121212111122212211111111222211111111111", "positions_angstrom": [[7.484, 8.54, 6.218], [7.099, 0.85, 6.207], [1.597, 6.34, 5.876], [4.334, 9.141, 13.706], [5.732, 4.448, 12.57], [5.647, 0.44, 12.026], [4.735, 9.194, 8.885], [1.322, 9.593, 11.116], [6.748, 2.186, 5.341], [0.732, 0.511, 10.647], [2.865, 2.581, 6.343], [6.34, 3.605, 7.451], [8.898, 7.745, 6.265], [1.711, 3.65, 5.907], [1.023, 4.974, 6.518], [5.766, 0.5, 7.107], [3.273, 1.281, 16.477], [8.142, 4.619, 11.813], [5.43, 6.338, 5.982], [4.28, 2.982, 5.703], [6.738, 2.589, 10.978], [6.027, 9.98, 8.357], [9.657, 0.68, 8.037], [9.984, 2.763, 11.338], [5.428, 6.012, 7.597], [2.886, 7.628, 7.833], [1.308, 4.886, 8.12], [3.083, 2.182, 15.116], [1.825, 6.318, 10.196], [9.919, 5.189, 6.326], [6.525, 0.35, 9.614], [-0.0, 4.903, 12.767], [6.574, 5.019, 8.234], [10.076, 2.051, 8.832], [5.82, 3.424, 5.91], [1.832, 2.782, 10.196], [5.774, 1.338, 10.703], [3.389, 1.026, 13.919], [3.251, 5.68, 10.775], [6.456, 7.503, 5.552], [4.342, 1.85, 10.111], [10.028, 5.085, 10.104], [7.07, 8.876, 7.766], [-0.017, 8.619, 11.019], [6.686, 4.186, 11.305], [6.472, 4.882, 9.831], [9.681, 4.362, 11.525], [2.92, 9.93, 13.826], [9.14, 8.893, 10.208], [3.097, 2.569, 7.943], [2.08, 8.963, 5.747], [1.762, 10.338, 6.577], [2.645, 7.499, 6.228], [8.332, 1.097, 7.227], [2.472, 10.2, 8.021], [7.482, 9.965, 5.407], [10.321, 6.966, 8.277], [2.493, 8.97, 10.206], [4.007, 6.961, 5.539], [0.646, 5.844, 9.239], [1.97, 9.71, 12.541], [2.395, 1.121, 5.823], [9.343, 9.932, 9.034], [3.732, 4.45, 9.774], [0.201, 0.15, 6.907], [9.241, 6.435, 7.155], [7.943, 5.784, 7.847], [0.418, 2.043, 10.252], [3.154, 8.936, 8.755], [7.766, 8.377, 10.645], [3.284, 2.932, 9.501], [5.884, 4.93, 5.254], [4.912, 4.637, 20.585], [4.915, 8.138, 20.578], [7.44, 1.144, 20.779], [-0.11, 8.098, 18.488], [7.437, 8.142, 20.776], [3.656, 1.137, 22.162], [4.559, 1.308, 18.426], [8.906, 4.64, 22.174], [2.186, 8.134, 20.769], [6.246, 7.378, 13.286], [6.145, 6.309, 18.954], [-0.335, 1.15, 20.581], [2.893, 4.991, 12.197], [8.564, 4.253, 17.498], [3.657, 4.635, 22.168], [5.727, 4.696, 14.599], [2.141, 10.02, 16.993], [4.946, 2.889, 22.542], [1.83, 3.077, 14.711], [-0.338, 4.638, 20.591], [8.906, 8.14, 22.163], [1.682, 4.826, 13.702], [0.012, 4.772, 18.192], [2.506, 2.883, 22.597], [0.883, 6.37, 19.07], [8.998, 9.497, 18.019], [-0.302, 9.892, 22.525], [3.537, 3.0, 18.534], [1.074, 9.888, 21.058], [-0.336, 8.136, 20.58], [2.19, 1.14, 20.772], [2.507, 9.885, 22.583], [9.234, 6.64, 17.751], [-0.339, 1.04, 18.373], [7.266, 10.056, 17.206], [7.019, 6.145, 15.352], [7.756, 6.395, 22.596], [8.909, 1.141, 22.166], [4.917, 1.148, 20.583], [1.07, 2.888, 21.071], [1.293, 8.117, 17.07], [4.945, 9.888, 22.53], [3.682, 6.362, 18.151], [6.322, 6.39, 21.067], [4.616, 4.619, 18.562], [7.437, 4.641, 20.788], [1.737, 6.542, 14.521], [2.507, 6.39, 22.594], [4.794, 8.174, 18.373], [6.324, 9.892, 21.066], [0.447, 2.886, 18.835], [5.889, 1.18, 16.85], [7.156, 2.88, 17.041], [8.394, 1.353, 17.447], [3.655, 8.135, 22.157], [1.07, 6.385, 21.07], [7.759, 9.891, 22.594], [2.537, 6.68, 16.303], [-0.304, 6.392, 22.542], [6.322, 2.891, 21.073], [0.666, 0.81, 16.783], [3.943, 8.377, 16.51], [3.617, 9.982, 18.491], [2.026, 9.592, 15.063], [6.131, 9.911, 18.879], [6.46, 8.037, 17.106], [6.75, 9.764, 15.229], [0.917, 9.929, 18.947], [7.758, 2.89, 22.601], [4.946, 6.389, 22.534], [-0.302, 2.887, 22.544], [2.186, 4.636, 20.785], [4.309, 6.854, 10.797], [7.006, 3.023, 15.018], [5.561, 8.463, 11.613], [5.818, 1.12, 14.281], [5.844, 4.532, 16.935], [6.117, 2.861, 18.908], [5.61, 7.904, 15.021], [1.361, 5.088, 16.818], [4.425, 3.082, 14.898], [4.333, 6.078, 15.166], [7.392, 6.082, 17.298]]}, "notes_on_the_results": {"known_limit": "Where our DFT code holds a lanthanide's 4f shell in the core, it uses pslibrary's PAW files with an added f projector. That projector was set by agreement with VASP, so a repeat in VASP isn't wholly independent. "}, "run_times": ["melt and quench of 2 cells with the learned potential PET-MAD, 64 runs (155 atoms): 2,363 to 4,359 s each on 4 vCPUs (AMD EPYC, Intel Xeon).", "r²SCAN relaxation in our DFT code, 127 runs (155 atoms): 109 to 729 s each on 16 vCPUs (AMD EPYC, Intel Xeon).", "HSE06 single point in our DFT code, 4 runs (155 atoms): 402 to 594 s each on 16 vCPUs (AMD EPYC)."]}